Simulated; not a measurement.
{"what": "the O 1s and Si 2p XPS lines at a defect", "defect": "interstitial H", "place": "1.3 Å into the amorphous SiO₂ from interface 1, the upper (001) face of Si under SiO₂", "stack": "ZrO₂/SiO₂ on Si(001)", "series": ["XPS lines: interstitial H beside site 237 in a stack of HfO₂/SiO₂ on Si(001), and in stacks of the same bonding, by the high-κ layer's share of Zr"], "model": "The clean cell has 289 atoms and is 10.9 × 10.9 Å in the plane. It repeats 16 Å of Si, 6 Å of amorphous SiO₂, 10 Å of amorphous ZrO₂ and 6 Å of amorphous SiO₂, with no vacuum. The cell is a periodic stack of 16 Å of Si(001), at its own r²SCAN lattice in the plane, and 10 Å of amorphous ZrO₂, of about 5.5 g/cm³, with 6 Å of amorphous SiO₂ between them on each side. The channel's two faces have 24 Si–O and 4 Si–H bonds, and 2 Si–Si between their own atoms. The film has just enough oxygen to close every shell. The learned potentials NEP89 and PET-MAD melted the film and cooled it over about 160 ps, with restraints that kept the faces' chosen bonds, the layers and a small dipole, and kept it from crystallising. It was chosen from several such quenches for a clean gap and a weak field in the channel, in r²SCAN, as HfO₂/SiO₂ on Si(001), whose elements were then changed. r²SCAN made and undid 12 defects in it, to let it settle, and relaxed its atoms and its period. A real interface has many local structures, and this is only one model.", "method": "XPS binding energies by ΔSCF in VASP 6.6.1, with plane waves to 420 eV and PAW potentials, in the screened hybrid HSE06, the meta-GGA r²SCAN and the GGA PBEsol, each self-consistent. A binding energy is the total energy with one core electron taken from one atom, less the ground state's, with the atoms held. The valence electrons relax about the hole. The hole is spherical and has no spin, and the other core electrons are frozen, so there are no multiplets, spin–orbit splittings, satellites or widths. The structures were relaxed beforehand in our DFT code's HSE06. The runs have the one k-point (¼, ¼, ¼). The electron leaves the cell, and the hole's periodic images are removed by this study's own solution of Komsa and Pasquarello's model, with the layers' calculated optical permittivities. That leaves a lone hole at its nearest interface, with the thick layer on each side going on for ever, and with any layer of under 8.5 Å between them as it is. No layer has free carriers. The defect has the lowest form that a search found near its site, from starts that were built by rule or proposed by learned potentials. It's named as it was built, and its bonds show what it became. Only a few of the added and near atoms have a hole. Most near ones were picked for a bond to an added atom or for the largest change of their potential in our DFT code, so they aren't typical. Each charge has the spin that a search for lower electronic states found in our DFT code, and keeps it with the hole. Of the charges that stayed at the defect, those given are up to three that HSE06 has lowest as the Fermi level crosses the gap of Si, with the one at its top, and the neutral one of a bare O vacancy. None under −4 was tried, and those over +4 only for some impurities and added protons. The defect's own images are removed by that model too, with static permittivities, and its cell is lined up with the clean stack at the far atoms. The PAW files are H, O, Si_GW and Zr_sv. VASP's warning from BRMIX comes once, as a charged cell's run starts from neutral atoms' densities, and is harmless there. Where mixing didn't settle, a run went on by direct minimisation, and any error from FEXCP is that first try's.", "known_errors": "Against measurements, this study's HSE06 values (r²SCAN's at metals) were off on average by 0.32 eV (28.4%) in 55 shifts of atoms at interfaces or defects (with the right sign in 50 of the 51 of 0.3 eV or more), 0.33 eV (12.1%) in 16 shifts between layers (with the right sign in 16 of the 16 of 0.3 eV or more) and 0.42 eV (42% of a typical shift of 1 eV) in 38 lines counted from another element's or from a metal's Fermi level. Our marks are 25% with nine right signs in ten for each of the first two groups, and 0.5 eV for the third. By those, the first misses. Without GeO₂'s values, whose miss led us to change Ge's PAW file, the first group was 0.29 eV (26.6%) off, and the first misses. 49 more measured values have no calculated one. A measured peak's assignment to a bonding is itself often inferred, and some were measured on another shell, as Ga's and Ge's 3d. Of the shifts in the first two groups, O's 12 were 0.50 eV (32.1%) off; Si's 36 were 0.20 eV (10.8%) off. As a test of the frozen core, HSE06's shifts between gas molecules were set against all-electron ΔSCF in PySCF: O 1s was, on average over 15 shifts, 0.02 eV (1%) off; Si 2p was, on average over 5 shifts, 0.26 eV (12%) too large. In r²SCAN, a cell of twice the area moved six shifts in three clean stacks by up to 0.04 eV (4% of a shift of 1 eV), and a 4 × 4 mesh of k-points by up to 0.01. A shift between two layers includes this model's interface dipole. Its error can only be judged from the band offsets, which have the functional's own error too. In our DFT code's HSE06 its barrier for holes from Si into amorphous SiO₂, as a mean over its interfaces, is 0.61 eV (14%) under the median of 4 laboratories' measurements. Over this study's defects the size checks average 0.02, 0.03 and 0.07 eV at charges 0, ±1 and ±2 (about 9, 3 and 6% of the initial-state changes), though far-reaching forms have none. At ±3 and ±4, where few have one, the correction for the defect's images averages 0.4 eV (25%). No higher charge has one, so those are the least sure. ", "notes": ["With the defect in charge −1, O237 lies 1.4 Å from its own site in the clean stack.", "The Fermi levels given are this cell's. With the changes of HSE06's energies in a cell of twice the area, another charge is the lowest over 17% of the gap, and charge 0 is never the lowest.", "An unpaired electron splits the lines of the atoms that it lies on, and the values are of the mean.", "A hole and its periodic images can pull an empty level under the filled ones, and the lowest state then has electrons in that level, which sudden photoemission need not put there. Where that happened or was likely, or the run didn't settle, the value is instead that of the state which direct minimisation reaches from the ground state's orbitals, with no empty bands, of which VASP warns. That is so in r²SCAN and PBEsol for O212 in the clean stack, O196 in the clean stack and O142 in the clean stack."], "conventions": "A shift is positive where the binding energy is higher, and counts from a layer's mean line in the clean stack: O 1s from that of the amorphous SiO₂ between interfaces 1 and 2 and Si 2p from that of the Si. A mean line is that of the layer's regular inner atoms, with their mean initial state and the mean screening of up to three of them. A shift's initial-state part is that of the core's Kohn–Sham level in the ground state, and its final-state part is the rest, which comes from how the hole is screened. Each binding energy is calculated as a difference from the same line in a gas, and put on an absolute scale by the measured O 1s at 539.9 eV in H₂O (as given in Huang, J. Chem. Theory Comput., 20, 7990, 2024) and Si 2p at 107.3 eV in SiH₄ (as given in Ozaki, arXiv:1607.05544, 2016). A shift uses no measured value. The valence edge of Si is its bulk's, at the layer's middle in the clean stack, in each functional's own bands, and a crystal's includes spin–orbit coupling. Its distance from this cell's last filled level is our DFT code's, with r²SCAN's for PBEsol. A measurement from the Fermi level is higher by that level's height over the edge. An IAO charge is an atom's charge in our DFT code's intrinsic atomic orbitals, in HSE06, without the hole. Atoms keep their numbers in the clean stack. A depth counts from the plane that divides two layers, which an interface's own atoms can lie on either side of. Interface 1 is the upper (001) face of Si under SiO₂. Interface 2 is the first interface of SiO₂ with ZrO₂. Interface 3 is the second interface of SiO₂ with ZrO₂. Interface 4 is the lower (001) face of Si under SiO₂. Added atoms follow the last. A change is an atom's binding energy with the defect, less its own in the clean stack. Places in Å count from the defect's centre, with z across the layers. A size check is what a cell of twice the area, relaxed again, would add to a line's initial-state part, going by the potential at that atom in our DFT code's HSE06. The values don't include it.", "mean_lines_of_the_clean_stack": [{"line": "Si 2p", "layer": "Si", "inner_atoms": 64, "of_which_a_hole_counts_in_the_mean": 1, "shift_eV": "the zero", "Si 2p binding energy from the valence edge of Si, eV": {"HSE06": 99.13, "r²SCAN": 99.28, "PBEsol": 99.59}, "standard_deviation_of_their_initial_state_shifts_in_PBEsol_eV": 0.07, "slope_of_the_layer's_initial_state_shifts_along_z_in_PBEsol_eV_per_nm": 0.03, "part of the line that is screening by the other layers, in the continuum model, eV": 0.02}, {"line": "Si 2p", "layer": "amorphous SiO₂ between interfaces 1 and 2", "inner_atoms": 9, "of_which_a_hole_counts_in_the_mean": 3, "shift_eV": {"HSE06": 3.71, "r²SCAN": 3.8, "PBEsol": 3.41}, "Si 2p binding energy from the valence edge of Si, eV": {"HSE06": 102.83, "r²SCAN": 103.08, "PBEsol": 103.0}, "standard_deviation_of_their_initial_state_shifts_in_PBEsol_eV": 0.22, "slope_of_the_layer's_initial_state_shifts_along_z_in_PBEsol_eV_per_nm": -0.4, "part of the line that is screening by the other layers, in the continuum model, eV": -0.54}, {"line": "O 1s", "layer": "amorphous SiO₂ between interfaces 1 and 2", "inner_atoms": 14, "of_which_a_hole_counts_in_the_mean": 3, "shift_eV": "the zero", "O 1s binding energy from the valence edge of Si, eV": {"HSE06": 531.94, "r²SCAN": 532.26, "PBEsol": 532.42}, "standard_deviation_of_their_initial_state_shifts_in_PBEsol_eV": 0.15, "slope_of_the_layer's_initial_state_shifts_along_z_in_PBEsol_eV_per_nm": -0.4, "part of the line that is screening by the other layers, in the continuum model, eV": -0.54}, {"line": "O 1s", "layer": "amorphous ZrO₂", "inner_atoms": 27, "of_which_a_hole_counts_in_the_mean": 3, "shift_eV": {"HSE06": -1.53, "r²SCAN": -1.6, "PBEsol": -1.51}, "O 1s binding energy from the valence edge of Si, eV": {"HSE06": 530.4, "r²SCAN": 530.66, "PBEsol": 530.91}, "standard_deviation_of_their_initial_state_shifts_in_PBEsol_eV": 0.2, "slope_of_the_layer's_initial_state_shifts_along_z_in_PBEsol_eV_per_nm": 0.16, "part of the line that is screening by the other layers, in the continuum model, eV": 0.01}, {"line": "Si 2p", "layer": "amorphous SiO₂ between interfaces 3 and 4", "inner_atoms": 8, "of_which_a_hole_counts_in_the_mean": 3, "shift_eV": {"HSE06": 3.9, "r²SCAN": 3.99, "PBEsol": 3.58}, "Si 2p binding energy from the valence edge of Si, eV": {"HSE06": 103.03, "r²SCAN": 103.27, "PBEsol": 103.17}, "standard_deviation_of_their_initial_state_shifts_in_PBEsol_eV": 0.51, "slope_of_the_layer's_initial_state_shifts_along_z_in_PBEsol_eV_per_nm": -0.11, "part of the line that is screening by the other layers, in the continuum model, eV": -0.56}, {"line": "O 1s", "layer": "amorphous SiO₂ between interfaces 3 and 4", "inner_atoms": 16, "of_which_a_hole_counts_in_the_mean": 3, "shift_eV": {"HSE06": 0.04, "r²SCAN": 0.03, "PBEsol": 0.01}, "O 1s binding energy from the valence edge of Si, eV": {"HSE06": 531.98, "r²SCAN": 532.29, "PBEsol": 532.43}, "standard_deviation_of_their_initial_state_shifts_in_PBEsol_eV": 0.31, "slope_of_the_layer's_initial_state_shifts_along_z_in_PBEsol_eV_per_nm": -0.11, "part of the line that is screening by the other layers, in the continuum model, eV": -0.55}], "the_same_atoms_in_the_clean_stack": [{"atom": "O97", "place": "at interface 1", "bonds_angstrom": {"Si94": 1.648, "Si91": 1.66}, "bond_angles_degrees": [142], "iao_charge": -0.89, "O 1s shift, eV": {"HSE06": -1.0, "r²SCAN": -0.98, "PBEsol": -0.97}, "parts_of_PBEsol's_shift_eV": {"initial_state": 0.07, "final_state": -1.04}}, {"atom": "Si89", "place": "0.5 Å into the Si from interface 1", "bonds_angstrom": {"O98": 1.631, "O100": 1.642, "Si83": 2.321, "Si86": 2.363}, "iao_charge": 1.06, "Si 2p shift, eV": {"HSE06": 1.65, "r²SCAN": 1.7, "PBEsol": 1.5}, "parts_of_PBEsol's_shift_eV": {"initial_state": 0.82, "final_state": 0.68}}, {"atom": "O237", "place": "2.8 Å into the amorphous SiO₂ from interface 1", "bonds_angstrom": {"Si251": 1.632, "Si217": 1.639}, "bond_angles_degrees": [166], "iao_charge": -0.92, "O 1s shift, eV": {"HSE06": -0.01, "r²SCAN": 0.0, "PBEsol": -0.01}, "parts_of_PBEsol's_shift_eV": {"initial_state": 0.07, "final_state": -0.08}}], "with_the_defect": [{"charge": "+1", "net_spin_moment_mu_B": 0, "Fermi levels at which our DFT code's HSE06 has it lowest of the charges that stayed at the defect, in eV over the valence edge of Si where that layer comes nearest, in a gap of 1.13 eV": [0.0], "place": "1.0 Å into the amorphous SiO₂ from interface 1", "new_bonds_angstrom": {"O97–H290": 0.99}, "atoms_with_a_hole": [{"atom": "O97", "which": "bonded to the added H", "place": "at interface 1", "bonds_angstrom": {"H290": 0.994, "Si91": 1.795, "Si94": 1.798}, "bond_angles_degrees": [104, 117, 139], "iao_charge": -0.73, "O 1s shift, eV": {"HSE06": 1.85, "r²SCAN": 1.8, "PBEsol": 1.59}, "parts_of_PBEsol's_shift_eV": {"initial_state": 2.37, "final_state": -0.78}, "change_eV": {"HSE06": 2.85, "r²SCAN": 2.78, "PBEsol": 2.57}, "parts_of_PBEsol's_change_eV": {"initial_state": 2.3, "final_state": 0.27}, "size_check_eV": 0.03}, {"atom": "Si89", "which": "4.4 Å from the defect's centre", "place": "0.5 Å into the Si from interface 1", "bonds_angstrom": {"O98": 1.631, "O100": 1.636, "Si83": 2.322, "Si86": 2.368}, "iao_charge": 1.07, "Si 2p shift, eV": {"HSE06": 1.94, "r²SCAN": 1.96, "PBEsol": 1.71}, "parts_of_PBEsol's_shift_eV": {"initial_state": 1.06, "final_state": 0.65}, "change_eV": {"HSE06": 0.28, "r²SCAN": 0.26, "PBEsol": 0.21}, "parts_of_PBEsol's_change_eV": {"initial_state": 0.24, "final_state": -0.03}, "size_check_eV": 0.05}, {"atom": "O237", "which": "1.7 Å from the defect's centre", "place": "2.5 Å into the amorphous SiO₂ from interface 1", "bonds_angstrom": {"Si251": 1.667, "Si217": 1.675}, "bond_angles_degrees": [168], "iao_charge": -0.91, "O 1s shift, eV": {"HSE06": 0.85, "r²SCAN": 0.83, "PBEsol": 0.77}, "parts_of_PBEsol's_shift_eV": {"initial_state": 1.05, "final_state": -0.28}, "change_eV": {"HSE06": 0.85, "r²SCAN": 0.83, "PBEsol": 0.78}, "parts_of_PBEsol's_change_eV": {"initial_state": 0.98, "final_state": -0.2}, "size_check_eV": 0.02}], "near_atoms_angstrom": {"H290": [0.0, 0.0, 0.0], "O97": [0.07, 0.05, -0.99], "O237": [-0.38, -0.4, 1.58], "Si94": [-1.15, -1.58], "Si217": [0.88, 0.59, 2.07], "O105": [-1.55, -1.81, -0.15], "Si91": [1.25, 1.23, -1.66], "O129": [0.41, 1.99, 1.41], "Si251": [-1.8, -1.23, 1.35], "H102": [1.94, 1.74, -0.47], "O272": [2.31, 0.09, 1.47], "O220": [-3.17, -0.4, 1.24], "O221": [0.99, 0.71, 3.64], "Si85": [-2.76, 0.14, -2.67], "Si86": [0.08, -2.71, -2.77], "O98": [2.71, -2.57, -1.06], "O99": [-2.62, 2.75, -0.89], "Si89": [1.74, -3.8, -1.49]}, "PBEsol's initial-state changes of the near atoms' lines, with no hole, eV": {"O97 1s": 2.3, "O237 1s": 0.98, "Si94 2p": 0.85, "Si217 2p": 0.38, "O105 1s": 0.66, "Si91 2p": 0.81, "O129 1s": 0.4, "Si251 2p": 0.65, "O272 1s": 0.39, "O220 1s": 0.39, "O221 1s": 0.29, "Si85 2p": 0.37, "Si86 2p": 0.37, "O98 1s": 0.26, "O99 1s": 0.27}}, {"charge": "0", "net_spin_moment_mu_B": 1, "hirshfeld_spins_in_dft's_HSE06": {"Si83": 0.48}, "place": "1.3 Å into the amorphous SiO₂ from interface 1", "new_bonds_angstrom": {"Si89–H290": 1.48}, "broken_bonds_angstrom": {"Si83–Si89": 3.33}, "atoms_with_a_hole": [{"atom": "O97", "which": "3.0 Å from the defect's centre", "place": "0.1 Å into the Si from interface 1", "bonds_angstrom": {"Si94": 1.652, "Si91": 1.661}, "bond_angles_degrees": [142], "iao_charge": -0.89, "O 1s shift, eV": {"HSE06": -1.04, "r²SCAN": -1.01, "PBEsol": -1.0}, "parts_of_PBEsol's_shift_eV": {"initial_state": 0.09, "final_state": -1.09}, "change_eV": {"HSE06": -0.03, "r²SCAN": -0.03, "PBEsol": -0.02}, "parts_of_PBEsol's_change_eV": {"initial_state": 0.02, "final_state": -0.04}, "size_check_eV": -0.01}, {"atom": "Si89", "which": "bonded to the added H", "place": "0.2 Å into the amorphous SiO₂ from interface 1", "bonds_angstrom": {"H290": 1.477, "O98": 1.625, "O100": 1.631, "Si86": 2.382}, "iao_charge": 1.14, "Si 2p shift, eV": {"HSE06": 1.94, "r²SCAN": 2.0, "PBEsol": 1.72}, "parts_of_PBEsol's_shift_eV": {"initial_state": 0.78, "final_state": 0.94}, "change_eV": {"HSE06": 0.29, "r²SCAN": 0.3, "PBEsol": 0.22}, "parts_of_PBEsol's_change_eV": {"initial_state": -0.04, "final_state": 0.26}, "size_check_eV": -0.01}, {"atom": "O237", "which": "2.8 Å from the defect's centre", "place": "2.8 Å into the amorphous SiO₂ from interface 1", "bonds_angstrom": {"Si251": 1.633, "Si217": 1.639}, "bond_angles_degrees": [166], "iao_charge": -0.92, "O 1s shift, eV": {"HSE06": -0.04, "r²SCAN": -0.03, "PBEsol": -0.04}, "parts_of_PBEsol's_shift_eV": {"initial_state": 0.09, "final_state": -0.13}, "change_eV": {"HSE06": -0.03, "r²SCAN": -0.04, "PBEsol": -0.03}, "parts_of_PBEsol's_change_eV": {"initial_state": 0.02, "final_state": -0.05}, "size_check_eV": 0.0}], "near_atoms_angstrom": {"H290": [0.0, 0.0, 0.0], "Si89": [0.55, -0.8, -1.11], "O100": [0.73, -2.31, -0.51], "O98": [2.05, -0.26, -1.42], "O105": [-2.47, 0.72, -0.51], "O237": [-1.34, 1.95, 1.48], "O97": [-0.73, 2.54, -1.34], "Si94": [-1.87, 1.45, -1.84], "O272": [1.39, 2.46, 1.09], "O156": [0.89, -0.31, 2.94], "Si86": [-0.73, -0.22, -3.03], "Si251": [-2.71, 1.19, 1.02], "Si217": [-0.07, 2.96, 1.66], "O120": [2.98, 0.38, 1.6], "Si275": [1.68, -3.11, 0.54], "O214": [2.31, -2.15, 1.68], "Si254": [2.4, -0.78, 2.54]}, "PBEsol's initial-state changes of the near atoms' lines, with no hole, eV": {"Si89 2p": -0.04, "O100 1s": 0.03, "O98 1s": -0.01, "O105 1s": 0.02, "O237 1s": 0.02, "O97 1s": 0.02, "Si94 2p": 0.01, "O272 1s": 0.03, "O156 1s": 0.03, "Si86 2p": 0.11, "Si251 2p": 0.02, "Si217 2p": 0.02, "O120 1s": 0.05, "Si275 2p": 0.02, "O214 1s": 0.07, "Si254 2p": 0.05}}, {"charge": "−1", "net_spin_moment_mu_B": 0, "place": "2.8 Å into the amorphous SiO₂ from interface 1", "new_bonds_angstrom": {"O190–Zr230": 2.51, "O237–Zr260": 2.05, "Si251–H290": 1.45}, "broken_bonds_angstrom": {"O237–Si251": 3.27}, "atoms_with_a_hole": [{"atom": "O97", "which": "3.2 Å from the defect's centre", "place": "at interface 1", "bonds_angstrom": {"Si94": 1.644, "Si91": 1.658}, "bond_angles_degrees": [142], "iao_charge": -0.89, "O 1s shift, eV": {"HSE06": -1.11, "r²SCAN": -1.08, "PBEsol": -1.05}, "parts_of_PBEsol's_shift_eV": {"initial_state": -0.01, "final_state": -1.04}, "change_eV": {"HSE06": -0.11, "r²SCAN": -0.1, "PBEsol": -0.07}, "parts_of_PBEsol's_change_eV": {"initial_state": -0.08, "final_state": 0.01}, "size_check_eV": -0.05}, {"atom": "Si89", "which": "5.8 Å from the defect's centre", "place": "0.5 Å into the Si from interface 1", "bonds_angstrom": {"O98": 1.63, "O100": 1.635, "Si83": 2.324, "Si86": 2.362}, "iao_charge": 1.07, "Si 2p shift, eV": {"HSE06": 1.59, "r²SCAN": 1.65, "PBEsol": 1.48}, "parts_of_PBEsol's_shift_eV": {"initial_state": 0.78, "final_state": 0.7}, "change_eV": {"HSE06": -0.06, "r²SCAN": -0.05, "PBEsol": -0.03}, "parts_of_PBEsol's_change_eV": {"initial_state": -0.04, "final_state": 0.01}, "size_check_eV": -0.02}, {"atom": "O237", "which": "2.1 Å from the defect's centre", "place": "2.4 Å into the amorphous SiO₂ from interface 2", "bonds_angstrom": {"Si217": 1.61, "Zr260": 2.052}, "bond_angles_degrees": [95], "iao_charge": -0.89, "O 1s shift, eV": {"HSE06": -2.26, "r²SCAN": -2.27, "PBEsol": -2.13}, "parts_of_PBEsol's_shift_eV": {"initial_state": -1.47, "final_state": -0.66}, "change_eV": {"HSE06": -2.25, "r²SCAN": -2.27, "PBEsol": -2.12}, "parts_of_PBEsol's_change_eV": {"initial_state": -1.54, "final_state": -0.58}, "size_check_eV": -0.06}], "near_atoms_angstrom": {"H290": [0.0, 0.0, 0.0], "Si251": [-0.77, -1.1, -0.54], "O237": [1.76, 0.06, 1.18], "O105": [-0.06, -1.57, -1.94], "O220": [-2.27, -0.56, -0.89], "O169": [-1.92, 1.49, 0.74], "O289": [-0.96, -2.32, 0.47], "Si160": [-2.88, 0.85, -0.39], "Si217": [2.75, 1.16, 0.55], "O129": [1.99, 2.26, -0.41], "O190": [-0.29, 1.08, 2.94], "O97": [1.67, 0.35, -2.74], "Si282": [-1.73, 1.45, 2.34], "Si94": [0.56, -0.76, -3.22], "Zr260": [1.81, 0.86, 3.07], "Si138": [-0.66, -3.15, 1.82], "O106": [-2.97, 1.78, -1.7], "Si89": [3.33, -3.49, -3.29]}, "PBEsol's initial-state changes of the near atoms' lines, with no hole, eV": {"Si251 2p": -1.1, "O237 1s": -1.54, "O105 1s": -0.04, "O220 1s": -0.27, "O169 1s": 0.06, "O289 1s": -0.17, "Si160 2p": -0.28, "Si217 2p": -1.28, "O129 1s": -0.35, "O190 1s": -0.06, "O97 1s": -0.08, "Si282 2p": -0.04, "Si94 2p": -0.05, "Zr260 3d": -0.43, "Si138 2p": -0.13, "O106 1s": -0.06}}], "agreement_of_the_functionals_on_the_changes": {"margin": 0.1, "all methods": {"on_each_atom's_sign": {"agree": 5, "disagree": 0, "too_close_to_tell": 4}, "on_each_pair's_order": {"agree": 29, "disagree": 0, "too_close_to_tell": 7}}, "r²SCAN against HSE06": {"on_each_atom's_sign": {"agree": 5, "disagree": 0, "too_close_to_tell": 4}, "on_each_pair's_order": {"agree": 29, "disagree": 0, "too_close_to_tell": 7}, "mean_difference": -0.0122, "mean_absolute_difference_as_percent_of_the_mean_size": 2.5, "mean_absolute_difference_in_changes_between_atoms_as_percent_of_their_mean_size": 2.0}, "PBEsol against HSE06": {"on_each_atom's_sign": {"agree": 5, "disagree": 0, "too_close_to_tell": 4}, "on_each_pair's_order": {"agree": 29, "disagree": 0, "too_close_to_tell": 7}, "mean_difference": -0.0311, "mean_absolute_difference_as_percent_of_the_mean_size": 10.4, "mean_absolute_difference_in_changes_between_atoms_as_percent_of_their_mean_size": 9.3}}, "median minutes for one hole on 32 CPUs, with each functional starting from the last one's orbitals": {"PBEsol": 6.8, "r²SCAN": 8.7, "HSE06": 52.1}, "run_times": ["single points of the ground state in VASP, in PBEsol, then r²SCAN, then HSE06, 4 runs (289 to 290 atoms): 2,953 to 11,267 s each on 32 vCPUs (AMD EPYC, Intel Xeon).", "single points with a core hole in VASP, in PBEsol, then r²SCAN, then HSE06, 28 runs (289 to 290 atoms): 2,375 to 17,161 s each on 32 vCPUs (AMD EPYC, Intel Xeon).", "single points with a core hole and no empty bands in VASP, from PBEsol's ground state, in PBEsol, then r²SCAN, 3 runs (289 atoms): 620 to 1,334 s each on 32 vCPUs (AMD EPYC, Intel Xeon)."]}